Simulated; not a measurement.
{"formula": "Ba6PtS5", "space_group": "C2/m", "property": "Seebeck coefficient against doping and temperature", "of": {"carriers": "electrons"}, "method": {"name": "Boltzmann equation at a constant relaxation time, on HSE06's bands with spin–orbit coupling, as our own script fitted them to its levels and r²SCAN's", "program": "The DFT code and BoltzTraP2 26.3.1", "known_error": "In our only tests with gaps over 1 eV in r²SCAN, on three oxides and TiCoSb, whose gaps reach 2.2 eV, it fell short of all 14 measured coefficients, typically by a third."}, "notes": ["BoltzTraP2 interpolated the bands from 353 k-points that symmetry leaves distinct, and misses further points near the edges by about 2 meV.", "Each mass is that of one parabolic band with as many electrons and the same conductivity or Seebeck coefficient.", "The values without an axis are for grains of all orientations side by side. In so low a symmetry the axes are the conductivity's principal ones, which are found anew at each doping and temperature.", "While one sign of carrier conducts, the coefficient depends on how the relaxation time changes with energy, and not on its length. The second set of values has scattering in proportion to the density of states, which in doped crystals missed measurements by more, nearly always falling short, and sometimes had the wrong sign.", "The highest power factor is sought among the dopings of 10¹⁷ to 10²¹ per cm³ that give the coefficient the carriers' own sign, and leave the Fermi level within 0.5 eV of the gap.", "Doping only moves the Fermi level in the static crystal's bands, which is crude at 10²¹ per cm³. Phonon drag and polarons are left out, and whether the crystal can be so doped or so heated isn't calculated.", "The remaining notes are on the crystal's structure and ground state.", "The gap in r²SCAN+rVV10 is typically 20 to 30% too narrow, by our tests.", "With spin–orbit coupling a gap in r²SCAN+rVV10 is usually too narrow, so it needn't be nearer the real one than the gap without."], "values": {"net_doping_per_cm3": [1e+18, 1e+19, 1e+20, 1e+21], "seebeck_coefficient_microvolt_per_K": {"300 K": [-686, -488, -294, -111], "600 K": [-739, -541, -342, -139], "900 K": [-763, -565, -366, -164]}, "seebeck_coefficient_with_scattering_by_density_of_states_microvolt_per_K": {"300 K": [-589, -392, -204, -83], "600 K": [-716, -518, -322, -149], "900 K": [-764, -566, -369, -178]}, "seebeck_coefficient_by_axis_microvolt_per_K": {"best conducting": {"300 K": [-669, -472, -278, -97], "600 K": [-728, -530, -332, -144], "900 K": [-766, -568, -369, -164]}, "second": {"300 K": [-710, -512, -317, -123], "600 K": [-748, -550, -351, -132], "900 K": [-757, -559, -360, -160]}, "third": {"300 K": [-685, -488, -294, -115], "600 K": [-742, -544, -345, -143], "900 K": [-767, -569, -370, -168]}}, "conductivity_over_relaxation_time_1e18_per_ohm_m_s": {"300 K": [0.012, 0.12, 1.1, 9.0], "600 K": [0.0075, 0.075, 0.74, 6.3], "900 K": [0.0057, 0.057, 0.56, 4.9]}, "conductivity_over_relaxation_time_by_axis_1e18_per_ohm_m_s": {"best conducting": {"300 K": [0.015, 0.15, 1.4, 10], "600 K": [0.0085, 0.085, 0.83, 7.0], "900 K": [0.0063, 0.063, 0.62, 5.5]}, "second": {"300 K": [0.011, 0.11, 1.1, 9.9], "600 K": [0.0081, 0.081, 0.8, 6.7], "900 K": [0.0062, 0.062, 0.61, 5.2]}, "third": {"300 K": [0.0093, 0.093, 0.89, 7.0], "600 K": [0.006, 0.06, 0.59, 5.0], "900 K": [0.0046, 0.046, 0.46, 4.0]}}, "fermi_level_above_the_conduction_band_bottom_eV": {"300 K": [-0.14, -0.08, -0.02, 0.06], "600 K": [-0.35, -0.23, -0.11, 0.03], "900 K": [-0.56, -0.38, -0.2, -0.01]}, "conductivity_mass_in_electron_masses": {"300 K": [2.4, 2.4, 2.5, 3.1], "600 K": [3.7, 3.7, 3.8, 4.5], "900 K": [5.0, 5.0, 5.0, 5.8]}, "seebeck_mass_in_electron_masses": {"300 K": [4.5, 4.5, 4.5, 4.1], "600 K": [3.4, 3.4, 3.3, 2.8], "900 K": [2.7, 2.7, 2.7, 2.3]}, "highest_power_factor_over_relaxation_time_1e10_W_per_m_K2_s": {"300 K": 14, "600 K": 14, "900 K": 14}, "doping_at_that_power_factor_per_cm3": {"300 K": 4e+20, "600 K": 5e+20, "900 K": 7e+20}, "seebeck_coefficient_at_that_power_factor_microvolt_per_K": {"300 K": -175, "600 K": -195, "900 K": -198}, "gap_of_these_bands_eV": 3.21}, "structure": {"cell": {"a": 7.816, "b": 13.538, "c": 7.816, "beta": 109.48}, "sites": [["Ba", "4i", 0.2498, 0, 0.7499], ["Ba", "8j", 0.2502, 0.3334, 0.7505], ["Pt", "2a", 0, 0, 0], ["S", "2d", 0, 0.5, 0.5], ["S", "4g", 0, 0.3336, 0], ["S", "4h", 0, 0.1673, 0.5]], "relaxed_in": "r²SCAN+rVV10", "starting_structure": "a calculated one from the Alexandria database"}, "ground_state": {"method": "r²SCAN+rVV10", "program": "dft", "energy_above_hull_meV_per_atom": 32, "magnetic_order": "none"}, "notes_on_the_results": {"notes": ["The bands are r²SCAN's, corrected by a fit to HSE06's own levels at 48 k-points. Near the edges the fit misses a point that is left out of it by about 18 meV, on average.", "The bands have a gap of 3.21 eV, against a gap of 2.64 eV in r²SCAN with spin–orbit coupling.", "Within 0.3 eV of their bottom, the conduction bands have minima at a point near k = (0.43, 0, −0.6) (2 valleys), at the zone-boundary point k = (0, 1, 0.5) (one valley, 0.03 eV higher), at the zone-boundary point k = (0.5, 0.5, 0) (2 valleys, 0.03 eV higher) and at the zone-boundary point k = (0.5, 0.5, −0.5) (2 valleys, 0.22 eV higher). Here k is in the reciprocal axes of the conventional cell. Near the valence band's top the fit misses one of HSE06's own levels by 50 meV. Valleys with a barrier of under 15 meV between them count as one."]}, "run_times": {"this_property": ["r²SCAN single point, 2 runs (12 atoms): 10 s (3×3×3 k-mesh) and 22 s (108 k-points) on 4 vCPUs (AMD EPYC).", "r²SCAN single point with band energies, 2 runs (12 atoms, 3×3×3 k-mesh): 10 s (bands at 61 k-points) and 13 s (bands at 82 k-points) on 16 vCPUs (AMD EPYC).", "r²SCAN single point with band energies, 2 runs (12 atoms, 3×3×3 k-mesh, bands at 15 k-points): 13 to 14 s each on 4 vCPUs (AMD EPYC).", "r²SCAN+SOC single point with band energies, 7 runs (12 atoms, 3×3×3 k-mesh): from 13 s (bands at 6 k-points) to 68 s (bands at 38 k-points) on 16 vCPUs, summing to 4.3 min.", "Gaussian-process model of a hybrid's correction to the bands, 4 runs: 2 to 4 s each on 4 vCPUs (Intel Xeon), summing to 12 s.", "HSE06+SOC single point with band energies, 3 runs (12 atoms, 12 k-points, light settings): from 99 s (bands at 18 k-points) to 4.9 min (bands at 12 k-points) on 16 vCPUs, summing to 9.8 min.", "BoltzTraP2, band interpolation and Boltzmann transport (12 atoms, 22 bands, 353 irreducible k-points): 6 s on 4 vCPUs (Intel Xeon).", "BoltzTraP2, band interpolation and search for valleys (12 atoms, 22 bands, 353 irreducible k-points): 2 s on 4 vCPUs (Intel Xeon).", "Together these used 4.0 vCPU-hours."]}}